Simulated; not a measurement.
{"formula": "SiAs2", "space_group": "Pa-3", "property": "relaxed structure and ground state", "method": {"name": "vdW-DF3-opt2", "program": "VASP 6.6.1", "in_general": "The crystal is relaxed with density functional theory in VASP, a plane-wave PAW code, using vdW-DF3-opt2, a nonlocal van der Waals functional, with spin. DFT starts from a learned potential's guess (PET-MAD or PET-OMat) where that lies near the starting structure, and from the starting structure too where the guess goes far. A few collinear magnetic orders are tried wherever a moment survives, and the relaxation keeps the starting symmetry unless such an order lowers it. All this is at 0 K, for perfectly ordered crystals, without zero-point energy, spin–orbit coupling or a Hubbard U. VASP gives the energies, forces and stresses, and our own optimiser moves the atoms and the cell, with the stress corrected for the finite cutoff."}, "values": {"volume_Å3_per_atom": 18.75, "density_g_per_cm3": 5.25, "formation_energy_eV_per_atom": 0.032, "band_gap_eV": 0.0, "magnetic_order": "none"}, "structure": {"cell": {"a": 6.082}, "sites": [["Si", "4a", 0, 0, 0], ["As", "8c", 0.3846, 0.3846, 0.3846]], "relaxed_in": "vdW-DF3-opt2", "starting_structure": "a calculated one from the Materials Project", "before_relaxation": {"space_group": "Pa-3", "cell": {"a": 6.104}, "sites": [["Si", "4a", 0, 0, 0], ["As", "8c", 0.3843, 0.3843, 0.3843]]}}, "notes_on_the_results": {"notes": ["Relaxed SiAs₂: space group Pa-3, 12 atoms in the primitive cell, 18.75 Å³ per atom, 5.25 g/cm³", "Neighbours: Si has 6 As at 2.54 Å [SiAs₆ octahedron, angles 86 to 94°]. As has 1 As at 2.43 Å and 3 Si at 2.54 Å.", "Formation energy: 0.032 eV per atom, from Si (space group Fd-3m) and grey As (space group R-3m).", "Magnetism: no moments survive from a start with parallel spins.", "Band gap (vdW-DF3-opt2): none, so it is a metal. Its electrons could fill whole bands, but these overlap the next by at least 0.89 eV. The density of states at the Fermi level, averaged over about 0.1 eV, is 0.20 per eV per atom."]}, "run_times": {"this_calculation": ["VASP, vdW-DF3-opt2 single point, 2 runs (12 atoms): 25 s (3×3×3 k-mesh, spin-polarised, light settings) and 50 s (250 k-points) on 16 vCPUs (AMD EPYC).", "The learned potential PET-OMat, finite-difference Hessian to precondition DFT's relaxation (12 atoms): 11 s on 4 vCPUs (Intel Xeon).", "VASP, vdW-DF3-opt2 relaxation (12 atoms, 5×5×5 k-mesh, 4 steps): 2.4 min on 16 vCPUs (AMD EPYC).", "VASP, vdW-DF3-opt2 single point with band energies (12 atoms, 250 k-points, bands at 35 k-points): 89 s on 16 vCPUs (AMD EPYC).", "Together these used 83 vCPU-minutes."]}}